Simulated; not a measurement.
{"formula": "Al4SnSe7", "space_group": "Pc", "property": "point defect", "of": {"defect": "Al on Sn's site"}, "method": {"name": "DD-RSH-CAM supercell at one k-point, with the atoms held where r²SCAN+rVV10 left them after a search in PBEsol, and corrected for its size", "program": "VASP 6.6.1, with our DFT code for the band gap and the permittivities, and pydefect 0.10.1 for the correction"}, "notes": ["Charges from +1 to −1 were calculated, in a supercell of 48 atoms whose images lie 10.1 Å apart. There, at one mean-value k-point, away from Γ, VASP relaxed ten defect structures with PBEsol, and then, with r²SCAN+rVV10, the best at each charge that the defect held. A relaxation stops, often at its first step in the second functional, once it is predicted to gain under 4 meV more in the first or 8 meV in the second, and that gain is counted. One that runs out of steps may have up to 50 meV left. The size correction (after Kumagai and Oba) uses a static permittivity of 7.3 to 19.4 by axis.", "Only the nearest neighbours are listed, so longer bonds may be left out.", "The remaining notes are on the crystal's structure and ground state.", "The gap in r²SCAN+rVV10 is typically 20 to 30% too narrow, by our tests."], "caution": "Some of these results are doubtful; see the notes after them.", "structure": {"cell": {"a": 7.597, "b": 6.685, "c": 13.022, "beta": 106.45}, "sites": [["Al", "2a", 0, 0.0598, 0], ["Al", "2a", 0.2489, 0.4235, 0.5067], ["Al", "2a", 0.3708, 0.2467, 0.2404], ["Al", "2a", 0.5041, 0.0722, 0.0025], ["Sn", "2a", 0.8457, 0.3657, 0.1917], ["Se", "2a", 0.0914, 0.0582, 0.1922], ["Se", "2a", 0.2144, 0.2437, 0.9266], ["Se", "2a", 0.3669, 0.4165, 0.693], ["Se", "2a", 0.4807, 0.2654, 0.4364], ["Se", "2a", 0.6058, 0.053, 0.1946], ["Se", "2a", 0.7304, 0.2618, 0.9534], ["Se", "2a", 0.958, 0.2732, 0.4354]], "relaxed_in": "r²SCAN+rVV10", "starting_structure": "a guess, made by putting other elements into another crystal's structure, and relaxing or resizing it with learned potentials"}, "values": {"host_band_gap_eV": 3.65, "stable_charges": [1, 0, -1], "transition_levels": [{"charges": "+1/0", "above_valence_band_eV": 2.22, "below_conduction_band_eV": 1.43}, {"charges": "0/-1", "above_valence_band_eV": 2.42, "below_conduction_band_eV": 1.23}]}, "ground_state": {"method": "r²SCAN+rVV10", "program": "our DFT code", "energy_above_hull_meV_per_atom": 0, "magnetic_order": "none"}, "notes_on_the_results": {"notes": ["VASP then ran DD-RSH-CAM on three of the defect's structures and on the perfect cell, with the atoms held. Those are the states that were stable in r²SCAN or might become so, and the hybrid hasn't tested any other charge. The valence-band top is the perfect cell's highest level, moved by r²SCAN's step from its k-point to the true top, and the gap of 3.6 eV is DD-RSH-CAM's by our DFT code. These values leave out spin–orbit coupling, which narrows the ground state's gap by 0.07 eV. DD-RSH-CAM's share of exact exchange falls from 100% at short range to 18% at long range, which is the inverse of the crystal's electronic permittivity, and is half way between at 0.4 Å.", "As the Fermi level rises through the gap, the defect's charge goes from +1 to 0, then −1. (+1/0) lies 2.22 eV above the valence-band top and 1.43 eV below the conduction-band bottom. (0/−1) lies 2.42 eV above the valence-band top and 1.23 eV below the conduction-band bottom.", "Counting from the valence-band top, the study from r²SCAN+rVV10's energies, in HSE06's gap of 3.2 eV, has (+1/0) at 1.76 eV; (0/−1) at 2.14 eV. That puts (+1/0) 1.45 eV and (0/−1) 1.07 eV below HSE06's conduction-band bottom.", "At a charge of −1, it has 4 Se at 2.76 to 3.24 Å, where Sn had 4 Se at 2.78 to 3.11 Å. At a charge of 0, with one unpaired electron and 53% of the atoms' spin on one Al, it has 4 Se at 2.48 to 2.84 Å, where Sn had 4 Se at 2.78 to 3.11 Å, and lies 0.6 Å off the site. At a charge of +1, it has 4 Se at 2.40 to 2.52 Å, where Sn had 4 Se at 2.78 to 3.11 Å, and lies 1.3 Å off the site, and one Se atom has moved 0.8 Å towards the defect's site.", "The charge 0 is stable by only 0.10 eV, which is within this method's error, so it may not be stable at all."], "on_the_method": {"known_error": "This sort of defect wasn't checked systematically, but donors' levels deeper than 0.1 eV were 0.4 eV from measured ones on average, and anion vacancies' 0.2 eV."}}, "run_times": {"this_property": ["Our DFT code, r²SCAN DFPT permittivity and Born charges with their ground state (24 atoms, 24 k-points, further k-points of its own for the field's response): 96 s on 16 vCPUs (AMD EPYC).", "Our DFT code, RPA@r²SCAN dielectric matrix at one q-point with its ground state (24 atoms, 2 k-points, 2,646 empty bands, 100 eV screening cutoff): 3.0 min on 16 vCPUs (AMD EPYC).", "Our DFT code, DD-RSH-CAM single point (24 atoms, 18 k-points): 3.3 min on 32 vCPUs (AMD EPYC).", "Our DFT code, DD-RSH-CAM's screened stand-in single point with band energies (24 atoms, 18 k-points, bands at 5 k-points): 4.8 min on 32 vCPUs (AMD EPYC).", "Our DFT code, r²SCAN single point (24 atoms, 18 k-points): 26 s on 4 vCPUs (AMD EPYC).", "Our DFT code, r²SCAN single point (24 atoms, 72 k-points): 26 s on 16 vCPUs (AMD EPYC).", "Our DFT code, r²SCAN single point with band energies, 5 runs (24 atoms): from 15 s (18 k-points, bands at 8 k-points) to 51 s (18 k-points, bands at 69 k-points) on 16 vCPUs (AMD EPYC), summing to 2.4 min.", "Our DFT code, HSE06 single point with band energies (24 atoms, 18 k-points, bands at 5 k-points): 4.8 min on 32 vCPUs (AMD EPYC).", "Our DFT code, r²SCAN DFPT Γ-point phonons, permittivity and Born charges with their ground state (24 atoms, 18 k-points, further k-points of its own for the field's response): 2.7 min on 16 vCPUs (AMD EPYC).", "Our DFT code, r²SCAN DFPT Γ-point phonons with their ground state (24 atoms, 60 k-points): 3.5 min on 16 vCPUs (AMD EPYC).", "pydefect, finite-size charge corrections, 11 runs: 2 s each on 4 vCPUs (Intel Xeon), summing to 22 s.", "Its runs, timed or not, include those on the perfect crystal, and the semilocal search for the defect's structures."]}}